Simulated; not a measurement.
{"formula": "DyI3", "space_group": "C2/m", "property": "effective masses", "method": {"name": "r²SCAN+rVV10 without spin–orbit coupling or phonons, as the bare bands' conductivity masses, averaged over each edge's carriers at 300 K", "program": "Our DFT code and BoltzTraP2 26.3.1", "known_error": "We have no test with 4f electrons in the core, and in our tests against HSE06 with spin–orbit coupling, r²SCAN's mean masses were 8% off for the electrons of 12 semiconductors and 13% off for the holes of nine, which were mostly too light."}, "notes": ["The layers lie in the ab plane.", "A carrier's mass is the harmonic mean over directions.", "The distance to the next band is the least at one k-point, among the states within 0.1 eV of the edge.", "Spin–orbit coupling on its heavy atoms can change the masses markedly.", "Real 4f levels, which are left out, can lie within the gap, and then take the place of a band edge.", "Coordinates of k are in the reciprocal axes of the conventional cell.", "The remaining notes are on the crystal's structure and ground state.", "Dy is calculated as trivalent, with its 4f electrons held in the core, so their moment and levels are left out. Its PAW file is pslibrary's, regenerated with an added f projector that was set by agreement with VASP.", "The gap in r²SCAN+rVV10 is usually too narrow, but the 4f levels that are left out, above all Pr's and Tb's, can really lie inside a wide gap, and make the real one narrower still.", "With spin–orbit coupling a gap in r²SCAN+rVV10 is usually too narrow, so it needn't be nearer the real one than the gap without.", "The ground state's values with spin–orbit coupling are our DFT code's without it, plus the changes that VASP finds in r²SCAN, since our DFT code can't add it with our PAW files that hold 4f electrons in the core."], "caution": "The crystal's structure or ground state is in some doubt; see the notes after the results.", "values": {"electron_mass_mₑ": 0.79, "electron_masses_by_direction_mₑ": {"along b": 0.58, "at 10° from [101]": 0.71, "at 10° from [10−1]": 1.5}, "electron_mass_within_layers_mₑ": 0.72, "electron_density_of_states_mass_mₑ": 1.0, "effective_density_of_conduction_states_at_300_K_per_cm3": 2.6e+19, "conduction_bottom_at": "zone-boundary point k = (0, 1, 0)", "distance_to_the_next_conduction_band_eV": 0.22, "hole_mass_mₑ": 1.3, "hole_masses_by_direction_mₑ": {"at 13° from the normal to the ab plane": 0.65, "at 13° from a": 1.8, "along b": 4.0}, "hole_mass_within_layers_mₑ": 2.3, "hole_density_of_states_mass_mₑ": 2.4, "effective_density_of_valence_states_at_300_K_per_cm3": 9.3e+19, "valence_top_at": "zone-boundary point k = (0, 1, 0)", "distance_to_the_next_valence_band_eV": 0.0}, "structure": {"cell": {"a": 7.481, "b": 12.946, "c": 7.419, "beta": 109.58}, "sites": [["Dy", "4g", 0, 0.1665, 0], ["I", "4i", 0.2396, 0, 0.2529], ["I", "8j", 0.2465, 0.1708, 0.751]], "relaxed_in": "r²SCAN+rVV10", "starting_structure": "a calculated one from the Alexandria database"}, "ground_state": {"method": "r²SCAN+rVV10", "program": "our DFT code", "energy_above_hull_meV_per_atom": 0, "magnetic_order_without_4f_moments": "none"}, "notes_on_the_results": {"notes": ["The remaining notes are on the crystal's structure and ground state.", "The ground state's band edges weren't searched for again with spin–orbit coupling, so its gap with that may be too wide."]}, "run_times": {"this_property": ["Our DFT code, r²SCAN+rVV10 single point with band energies, 5 runs (8 atoms, 3×3×3 k-mesh): from 7 s (bands at 257 k-points) to 23 s (bands at 320 k-points) on 16 vCPUs, summing to 80 s.", "Our DFT code, r²SCAN+rVV10 single point with band energies (8 atoms, 3×3×3 k-mesh, bands at 39 k-points): 19 s on 4 vCPUs (Intel Xeon).", "BoltzTraP2, band interpolation and Boltzmann transport (8 atoms, 8 bands, 603 irreducible k-points): 33 s on 4 vCPUs (Intel Xeon).", "Together these used 25 vCPU-minutes."]}}